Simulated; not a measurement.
{"material": "amorphous Al₂Be₂O₅ on monolayer MoS₂", "family": "amorphous insulators on monolayer channels", "design": {"channel": "MoS2", "host": "Al", "guest": "Be", "share": 0.5, "nitrogen": 0}, "what": "one cell of amorphous Al₂Be₂O₅", "formula": "Al30Be30O75", "method": "Quenched from the melt with the learned potential PET-MAD, which also gave the vibrations, and relaxed with its cell in r²SCAN (our DFT code). The gap with vibrations is from one snapshot, so its difference from the gap at rest is noisy. A gap is at Γ. It passes over one filled level for every 20 anions, and up to as many empty ones that are spread over fewer than ten atoms. The optical permittivity is from r²SCAN in VASP.", "check_against_measurements": {"summary": "This method failed its check, against 20 barriers for holes by photoemission on MoS₂ and WS₂ of one or more layers. A change of insulator was 1.31 eV off (root mean square), where 0.5 was allowed and predicting no change gives 1.28. The values were 1.0 eV off, and the worst, one each of TiO₂ and ZnO, 2.5 eV. Three changes of channel on silica were 0.95 eV off, against 0.57. Six conduction edges by internal photoemission were from 0.4 eV too low to 1.4 eV too high. These figures are from before hydrogen was tethered to the anions in the melt. The channel's gap, which the barrier for electrons subtracts, is unchecked, as are the density, the permittivity and the bonds.", "properties": {}}, "caveats": ["By our own rule, a cell is partly crystallised if its cations' strongest Bragg peak is over half a perfect crystal's. Glassy ones have 0.15 to 0.4 of it, and some lie between.", "The hybrid's gaps of these glasses can miss those of real films by about 2 eV either way. Silica's is 9.9 eV against a measured 8.9 (Afanas'ev and Stesmans, 2000)."], "quench_ps": 14.4, "partly_crystallised": false, "density_g_cm3": 2.634, "optical_permittivity_zz": 2.589, "gap_ev": {"r2scan": 4.645, "hse06": 5.718, "dielectric_dependent_pbe0": 7.819, "dielectric_dependent_pbe0_with_vibrations": 7.357}, "cations": {"Al": {"anions_around": 4.233, "median_bond_angstrom": 1.786}, "Be": {"anions_around": 3.433, "median_bond_angstrom": 1.599}}, "largest_force_left_ev_angstrom": 0.029, "structure_from_learned_potential": {"lattice_angstrom": [[11.279, 0.0, 0.0], [0.0, 11.279, 0.0], [0.0, 0.0, 11.279]], "sites_fractional": [["Be", 0.8397, 0.2823, 0.6702], ["O", 0.0572, 0.1482, 0.9656], ["O", 0.1061, 0.1737, 0.6093], ["Be", 0.1489, 0.4307, 0.3309], ["Al", 0.4315, 0.5245, 0.7333], ["O", 0.7553, 0.4088, 0.7044], ["O", 0.0298, 0.3859, 0.3739], ["O", 0.083, 0.898, 0.3895], ["O", 0.4212, 0.5474, 0.1897], ["O", 0.9187, 0.2888, 0.7959], ["Be", 0.7981, 0.8241, 0.8584], ["O", 0.2365, 0.4379, 0.2166], ["Be", 0.9733, 0.5567, 0.9986], ["Al", 0.0021, 0.0068, 0.3022], ["Al", 0.3337, 0.8124, 0.2953], ["O", 0.1625, 0.7296, 0.532], ["Be", 0.5534, 0.0858, 0.4453], ["Be", 0.4332, 0.1921, 0.2913], ["Be", 0.1763, 0.6499, 0.4191], ["O", 0.7251, 0.1991, 0.6539], ["Be", 0.0068, 0.1867, 0.5142], ["Be", 0.3857, 0.4117, 0.1592], ["O", 0.7936, 0.3677, 0.9919], ["O", 0.376, 0.4222, 0.827], ["Be", 0.6094, 0.1147, 0.224], ["Al", 0.1646, 0.0387, 0.6578], ["O", 0.4982, 0.6622, 0.7721], ["Al", 0.4575, 0.9642, 0.1106], ["Be", 0.0781, 0.0083, 0.8893], ["O", 0.0748, 0.2783, 0.1689], ["Al", 0.5684, 0.835, 0.3229], ["O", 0.6452, 0.6996, 0.0776], ["O", 0.2083, 0.5014, 0.4311], ["O", 0.4275, 0.8839, 0.4052], ["O", 0.9037, 0.7859, 0.7644], ["Al", 0.1572, 0.3758, 0.0901], ["O", 0.889, 0.7615, 0.5193], ["Be", 0.1694, 0.2938, 0.662], ["O", 0.8593, 0.9756, 0.3633], ["O", 0.6473, 0.4812, 0.181], ["O", 0.5728, 0.9416, 0.0066], ["Al", 0.8162, 0.8946, 0.4848], ["O", 0.918, 0.2871, 0.5566], ["O", 0.5851, 0.6776, 0.3169], ["O", 0.4727, 0.0888, 0.2027], ["O", 0.3632, 0.8014, 0.6368], ["O", 0.005, 0.15, 0.3843], ["O", 0.6, 0.2654, 0.8504], ["Be", 0.6433, 0.6779, 0.7902], ["Al", 0.9236, 0.6459, 0.4139], ["Be", 0.1667, 0.2231, 0.9179], ["O", 0.6618, 0.5128, 0.4715], ["O", 0.6673, 0.8179, 0.8275], ["Be", 0.1768, 0.5411, 0.6838], ["Al", 0.6785, 0.049, 0.6572], ["Al", 0.1795, 0.9419, 0.1066], ["O", 0.3017, 0.6786, 0.3572], ["Al", 0.4145, 0.9274, 0.5561], ["Al", 0.5727, 0.3436, 0.1507], ["Be", 0.728, 0.9783, 0.3254], ["O", 0.4014, 0.1527, 0.8784], ["O", 0.4644, 0.3752, 0.0449], ["O", 0.252, 0.2842, 0.0069], ["Be", 0.7367, 0.6202, 0.0088], ["O", 0.4554, 0.8308, 0.1965], ["O", 0.2085, 0.8301, 0.2087], ["O", 0.1984, 0.024, 0.813], ["Al", 0.8046, 0.2434, 0.091], ["Al", 0.8054, 0.4946, 0.1949], ["O", 0.8094, 0.9605, 0.6284], ["O", 0.4227, 0.4711, 0.4446], ["O", 0.7285, 0.6598, 0.6669], ["Al", 0.0091, 0.6734, 0.8182], ["Al", 0.9705, 0.8186, 0.0472], ["O", 0.4499, 0.3202, 0.2503], ["Al", 0.3888, 0.3097, 0.9269], ["Al", 0.6128, 0.3126, 0.6982], ["O", 0.4395, 0.1621, 0.4258], ["O", 0.8108, 0.5994, 0.3162], ["O", 0.0919, 0.4321, 0.6554], ["O", 0.5392, 0.446, 0.645], ["O", 0.7919, 0.1411, 0.955], ["O", 0.4914, 0.2118, 0.666], ["Be", 0.6831, 0.5995, 0.3697], ["Be", 0.6783, 0.1566, 0.8851], ["O", 0.5547, 0.009, 0.566], ["Be", 0.0916, 0.8461, 0.5139], ["O", 0.9613, 0.0217, 0.807], ["Al", 0.754, 0.5256, 0.5963], ["Al", 0.6851, 0.8531, 0.0717], ["O", 0.9362, 0.5261, 0.8286], ["Be", 0.4344, 0.7828, 0.7536], ["Be", 0.0414, 0.1504, 0.1167], ["Be", 0.8359, 0.738, 0.6489], ["O", 0.9797, 0.8484, 0.1962], ["Al", 0.3423, 0.5346, 0.3257], ["O", 0.0831, 0.9113, 0.9861], ["O", 0.0671, 0.448, 0.9832], ["Al", 0.0385, 0.3964, 0.8226], ["Al", 0.7925, 0.4495, 0.8618], ["O", 0.3186, 0.9748, 0.0342], ["Al", 0.965, 0.2643, 0.2801], ["Be", 0.0795, 0.8001, 0.2822], ["Al", 0.3752, 0.1939, 0.5645], ["O", 0.283, 0.3184, 0.578], ["O", 0.1112, 0.052, 0.1879], ["O", 0.0596, 0.9278, 0.6227], ["O", 0.156, 0.2912, 0.8032], ["Al", 0.3392, 0.0083, 0.8802], ["O", 0.8234, 0.8448, 0.9928], ["Be", 0.3071, 0.451, 0.5261], ["O", 0.0165, 0.6878, 0.9724], ["Al", 0.9975, 0.4151, 0.525], ["O", 0.3058, 0.5591, 0.6343], ["O", 0.8455, 0.3504, 0.2225], ["O", 0.6501, 0.0927, 0.3528], ["O", 0.4393, 0.9018, 0.8233], ["O", 0.6775, 0.8684, 0.4275], ["Be", 0.5107, 0.1621, 0.7953], ["O", 0.9069, 0.1457, 0.1664], ["O", 0.8545, 0.5769, 0.0723], ["O", 0.9012, 0.5364, 0.5307], ["Al", 0.5581, 0.6146, 0.1763], ["O", 0.6186, 0.0516, 0.8055], ["O", 0.6577, 0.2153, 0.1435], ["Al", 0.9234, 0.1545, 0.8766], ["Be", 0.5758, 0.9221, 0.8652], ["Be", 0.5368, 0.4761, 0.5103], ["O", 0.1422, 0.651, 0.7496], ["O", 0.0578, 0.6659, 0.3405], ["Be", 0.9404, 0.9386, 0.6994], ["Be", 0.2616, 0.706, 0.6206], ["O", 0.3112, 0.045, 0.5936], ["O", 0.7065, 0.581, 0.8833], ["O", 0.6692, 0.9166, 0.2128]]}, "structure_after_r2scan": {"lattice_angstrom": [[11.377, 0.066, 0.071], [0.066, 11.133, -0.019], [0.071, -0.019, 11.347]], "sites_fractional": [["Be", 0.8411, 0.2812, 0.6676], ["O", 0.0511, 0.1471, 0.9624], ["O", 0.1108, 0.1736, 0.6017], ["Be", 0.1577, 0.4317, 0.3199], ["Al", 0.4299, 0.5244, 0.7366], ["O", 0.7559, 0.4077, 0.7021], ["O", 0.0388, 0.3876, 0.37], ["O", 0.0865, 0.8944, 0.3919], ["O", 0.416, 0.5536, 0.1982], ["O", 0.9164, 0.2899, 0.7936], ["Be", 0.7982, 0.8265, 0.8618], ["O", 0.2301, 0.4323, 0.1988], ["Be", 0.9667, 0.554, 0.0057], ["Al", 0.0034, 0.0032, 0.3017], ["Al", 0.336, 0.8207, 0.2971], ["O", 0.1634, 0.7202, 0.5404], ["Be", 0.5597, 0.09, 0.4465], ["Be", 0.4323, 0.1947, 0.2967], ["Be", 0.1775, 0.6478, 0.4203], ["O", 0.7283, 0.1968, 0.6529], ["Be", 0.0098, 0.1838, 0.5108], ["Be", 0.3709, 0.4163, 0.1659], ["O", 0.7953, 0.3632, 0.993], ["O", 0.3728, 0.4225, 0.8287], ["Be", 0.6077, 0.1127, 0.2229], ["Al", 0.1677, 0.0402, 0.6588], ["O", 0.4987, 0.6621, 0.773], ["Al", 0.4534, 0.9671, 0.1096], ["Be", 0.0753, 0.009, 0.8905], ["O", 0.0666, 0.276, 0.1629], ["Al", 0.5696, 0.8399, 0.3199], ["O", 0.6413, 0.7009, 0.0775], ["O", 0.2249, 0.4997, 0.4183], ["O", 0.4322, 0.8951, 0.4011], ["O", 0.9033, 0.7869, 0.767], ["Al", 0.1499, 0.3699, 0.0812], ["O", 0.8896, 0.7601, 0.5199], ["Be", 0.1687, 0.2975, 0.6557], ["O", 0.8608, 0.9739, 0.3631], ["O", 0.6407, 0.4812, 0.1787], ["O", 0.5686, 0.9447, 0.0062], ["Al", 0.8153, 0.8929, 0.4833], ["O", 0.9198, 0.2843, 0.5539], ["O", 0.5812, 0.6788, 0.3182], ["O", 0.4704, 0.09, 0.2054], ["O", 0.3782, 0.7995, 0.6248], ["O", 0.006, 0.1489, 0.381], ["O", 0.6038, 0.2658, 0.8506], ["Be", 0.6436, 0.6752, 0.7942], ["Al", 0.9236, 0.6441, 0.4122], ["Be", 0.1605, 0.2177, 0.9063], ["O", 0.6654, 0.5212, 0.4775], ["O", 0.668, 0.8163, 0.8345], ["Be", 0.1743, 0.5485, 0.6757], ["Al", 0.6809, 0.0472, 0.6588], ["Al", 0.179, 0.9376, 0.1045], ["O", 0.3087, 0.6924, 0.3756], ["Al", 0.4227, 0.9327, 0.5528], ["Al", 0.5613, 0.3447, 0.1508], ["Be", 0.7313, 0.979, 0.3226], ["O", 0.4049, 0.153, 0.8795], ["O", 0.4501, 0.3752, 0.0498], ["O", 0.2428, 0.2754, 0.997], ["Be", 0.7306, 0.6146, 0.0106], ["O", 0.4557, 0.832, 0.1955], ["O", 0.2123, 0.8278, 0.2095], ["O", 0.198, 0.0306, 0.8153], ["Al", 0.8002, 0.2409, 0.0935], ["Al", 0.7975, 0.4933, 0.1981], ["O", 0.81, 0.9543, 0.6291], ["O", 0.4346, 0.4764, 0.4551], ["O", 0.7312, 0.6624, 0.6714], ["Al", 0.0017, 0.669, 0.8242], ["Al", 0.9673, 0.8204, 0.0502], ["O", 0.4434, 0.3246, 0.2561], ["Al", 0.3807, 0.3102, 0.9292], ["Al", 0.6164, 0.3124, 0.6998], ["O", 0.444, 0.164, 0.4299], ["O", 0.8084, 0.603, 0.3167], ["O", 0.0942, 0.4339, 0.6423], ["O", 0.5417, 0.4471, 0.6516], ["O", 0.7892, 0.1358, 0.9558], ["O", 0.4956, 0.2124, 0.6682], ["Be", 0.6828, 0.6076, 0.3746], ["Be", 0.6774, 0.1542, 0.8879], ["O", 0.5614, 0.0097, 0.5648], ["Be", 0.0948, 0.8423, 0.5171], ["O", 0.9613, 0.0215, 0.8061], ["Al", 0.7592, 0.528, 0.5989], ["Al", 0.6818, 0.8555, 0.0686], ["O", 0.9271, 0.5246, 0.825], ["Be", 0.4372, 0.7831, 0.7483], ["Be", 0.0351, 0.147, 0.1131], ["Be", 0.8349, 0.7438, 0.6514], ["O", 0.9843, 0.8457, 0.1989], ["Al", 0.3622, 0.5496, 0.343], ["O", 0.0822, 0.9087, 0.986], ["O", 0.059, 0.4459, 0.9794], ["Al", 0.037, 0.4024, 0.8179], ["Al", 0.7915, 0.4427, 0.8615], ["O", 0.3169, 0.9742, 0.0329], ["Al", 0.9642, 0.2651, 0.2792], ["Be", 0.0836, 0.7971, 0.2835], ["Al", 0.3809, 0.195, 0.569], ["O", 0.2877, 0.3196, 0.5789], ["O", 0.1081, 0.0491, 0.1846], ["O", 0.0648, 0.9268, 0.6249], ["O", 0.1506, 0.2926, 0.7956], ["Al", 0.3387, 0.01, 0.8799], ["O", 0.8224, 0.8494, 0.9955], ["Be", 0.3139, 0.4486, 0.5265], ["O", 0.0064, 0.6857, 0.9771], ["Al", 0.9983, 0.4122, 0.5194], ["O", 0.3086, 0.5619, 0.6315], ["O", 0.8405, 0.3492, 0.2293], ["O", 0.6518, 0.0945, 0.3502], ["O", 0.4385, 0.9023, 0.8196], ["O", 0.6804, 0.8662, 0.4225], ["Be", 0.5135, 0.1634, 0.7969], ["O", 0.9026, 0.1417, 0.1658], ["O", 0.8469, 0.5741, 0.0756], ["O", 0.9013, 0.5341, 0.5271], ["Al", 0.5533, 0.6184, 0.177], ["O", 0.619, 0.0499, 0.8055], ["O", 0.6516, 0.2169, 0.1428], ["Al", 0.9186, 0.1558, 0.8763], ["Be", 0.5736, 0.9218, 0.8656], ["Be", 0.5454, 0.4809, 0.5207], ["O", 0.1342, 0.6304, 0.7691], ["O", 0.0613, 0.6628, 0.3437], ["Be", 0.9442, 0.936, 0.7006], ["Be", 0.2873, 0.7026, 0.5914], ["O", 0.3166, 0.0459, 0.5987], ["O", 0.7017, 0.5749, 0.886], ["O", 0.6693, 0.9203, 0.2101]]}, "run_times": ["r²SCAN and HSE06 on the channel in our DFT code, 2 runs (3 to 12 atoms): 8 to 30 s each on 16 vCPUs (AMD EPYC, Intel Xeon).", "melt, quench and vibrations of the glass with PET-MAD, 6 runs (135 atoms): 2,128 to 3,064 s each on 4 vCPUs (AMD EPYC).", "r²SCAN relaxation of the glass in our DFT code, 6 runs (135 atoms): 170 to 282 s each on 16 vCPUs (AMD EPYC, Intel Xeon).", "levels of the glass in our DFT code, once with HSE06 and twice with dielectric-dependent PBE0, 6 runs (135 atoms): 142 to 281 s each on 16 vCPUs (AMD EPYC, Intel Xeon).", "melt and quench of the film with PET-MAD, 16 runs (156 atoms): 2,187 to 2,995 s each on 4 vCPUs (AMD EPYC).", "relaxation of the sheet on the film with PET-MAD and D3, 16 runs (192 atoms): 535 to 878 s each on 4 vCPUs (AMD EPYC).", "r²SCAN+rVV10 relaxation of the stack in our DFT code, 16 runs (192 atoms): 55 to 105 s each on 16 vCPUs (AMD EPYC, Intel Xeon)."]}